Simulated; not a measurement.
{"formula": "TiPd5P", "space_group": "P4/mmm", "property": "plasma frequency and Fermi velocity", "method": {"name": "r²SCAN", "program": "The DFT code and BoltzTraP2 26.3.1", "known_error": "In our tests on 28 metals, its plasma frequencies missed the measured ones by 13% in the median and were mostly too high, most of all in the magnets Fe and FeSn, at 1.7 and 2.6 times the measured."}, "notes": ["BoltzTraP2 interpolated the bands from 100 irreducible k-points. The sums over the Fermi surface are at 300 K, without spin–orbit coupling. The plasma frequency is Drude's, unscreened. All electrons are taken to have one mean free path λ, which isn't calculated. Correlations that make electrons heavier are left out.", "These are the figures of the magnetic order that is given, and can change much with that order."], "caution": "The crystal's structure or ground state is in some doubt; see the notes after the results.", "values": {"plasma_frequency_eV": 2.57, "rms_fermi_velocity_1e5_m_per_s": 2.8, "resistivity_times_mean_free_path_1e-16_ohm_m2": 23.4, "lowest_plasma_frequency_eV": 2.5, "highest_plasma_frequency_eV": 2.6, "resistivity_times_mean_free_path_along_best_axis_1e-16_ohm_m2": 20.3, "resistivity_times_mean_free_path_along_worst_axis_1e-16_ohm_m2": 33.6}, "structure": {"cell": {"a": 3.92, "c": 6.802}, "sites": [["Ti", "1a", 0, 0, 0], ["Pd", "1c", 0.5, 0.5, 0], ["Pd", "4i", 0, 0.5, 0.2883], ["P", "1d", 0.5, 0.5, 0.5]], "relaxed_in": "r²SCAN", "starting_structure": "a calculated one, made by putting other elements into a structure from the Materials Project or the Crystallography Open Database and relaxing it with the learned potential PET-OMat"}, "ground_state": {"method": "r²SCAN", "program": "dft", "energy_above_hull_meV_per_atom": 0, "magnetic_order": "antiferromagnetic"}, "notes_on_the_results": {"notes": ["The plasma frequency is 2.60 eV in the ab plane and 2.50 along c, with a root mean square of 2.57. On their own k-mesh, these sums have 0.48 states per eV and atom at the Fermi level.", "The resistivity times λ is 20.3 × 10⁻¹⁶ Ω m² in the ab plane and 33.6 along c, with a harmonic mean of 23.4.", "The remaining notes are on the crystal's structure and ground state.", "DFT often gives a metal weak moments that the real one lacks, so this one's may not be real."]}, "run_times": {"this_property": ["r²SCAN single point with band energies, 3 runs (14 atoms, 512 k-points, spin-polarised): from 23 s (bands at 46 k-points) to 78 s (bands at 320 k-points) on 16 vCPUs (AMD EPYC), summing to 2.3 min.", "BoltzTraP2, band interpolation and Boltzmann transport, 2 runs (14 atoms, 14 bands): 4 s (46 irreducible k-points) and 5 s (100 irreducible k-points) on 4 vCPUs (AMD EPYC).", "Together these used 37 vCPU-minutes."]}}